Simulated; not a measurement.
{"formula": "Cd3BeTe4", "space_group": "P-43m", "property": "point defect", "of": {"defect": "interstitial Te"}, "method": {"name": "r²SCAN+rVV10 supercell at one k-point, searched from several starting structures in PBEsol, corrected for its size, and set against HSE06's band edges", "program": "VASP 6.6.1, with our DFT code for the band edges and the permittivity, and pydefect 0.10.1 for the correction"}, "notes": ["Charges from +4 to −2 were calculated, in a supercell of 48 atoms whose images lie 10.9 Å apart. There, at one mean-value k-point, away from Γ, VASP relaxed 25 defect structures with PBEsol, and then, with r²SCAN+rVV10, the best at each charge that the defect held. A relaxation stops, often at its first step in the second functional, once it is predicted to gain under 4 meV more in the first or 8 meV in the second, and that gain is counted. One that runs out of steps may have up to 50 meV left. The size correction (after Kumagai and Oba) uses a static permittivity of 10.2.", "The remaining notes are on the crystal's structure and ground state.", "The gap in r²SCAN+rVV10 is typically 20 to 30% too narrow, by our tests.", "With spin–orbit coupling a gap in r²SCAN+rVV10 is usually too narrow, so it needn't be nearer the real one than the gap without."], "caution": "Some of these results are doubtful; see the notes after them.", "structure": {"cell": {"a": 6.294}, "sites": [["Cd", "3c", 0, 0.5, 0.5], ["Be", "1a", 0, 0, 0], ["Te", "4e", 0.2278, 0.2278, 0.2278]], "relaxed_in": "r²SCAN+rVV10", "starting_structure": "a calculated one, made by putting other elements into a structure from the Materials Project or the Crystallography Open Database and relaxing it with the learned potential PET-OMat"}, "values": {"host_band_gap_eV": 2.1, "stable_charges": [1, 0, -2], "transition_levels": [{"charges": "+1/0", "above_valence_band_eV": 0.35, "below_conduction_band_eV": 1.75}, {"charges": "0/-2", "above_valence_band_eV": 1.58, "below_conduction_band_eV": 0.51}], "formation_energy_with_fermi_level_at_valence_band_top_eV": {"+3": 2.22, "+2": 1.43, "+1": 1.32, "0": 1.67, "-1": 3.56, "-2": 4.84}, "formation_energy_with_fermi_level_in_mid_gap_eV": 1.67, "growth_for_these_energies": {"favours_the_defect": "most", "chemical_potentials_from_elements_at_0_K_eV": {"Te": 0.0}, "in_equilibrium_with": ["the phases into which the crystal would decompose, in its place", "elemental Te"]}, "opposite_growth": {"chemical_potentials_from_elements_at_0_K_eV": {"Te": -0.92}, "in_equilibrium_with": ["the phases into which the crystal would decompose, in its place", "elemental Be", "solid BeTe from the Materials Project"], "adds_to_formation_energy_eV": 0.92}, "unpaired_electrons": {"+1": 1, "0": 0, "-2": 0}, "capture_of_a_carrier": {"charge_before": -2, "captures": "hole", "zero_phonon_line_eV": 1.28, "relaxation_energy_eV": 0.23, "mean_phonon_energy_meV": 19, "huang_rhys_factor": null, "classical_barrier_to_nonradiative_capture_eV": 1.18, "emission_peak_if_radiative_eV": 1.05, "emission_width_at_300_K_eV": 0.26}}, "ground_state": {"method": "r²SCAN+rVV10", "program": "our DFT code", "energy_above_hull_meV_per_atom": 30, "magnetic_order": "none"}, "notes_on_the_results": {"notes": ["Aligned by the mean electrostatic potential, HSE06's valence-band top lies 0.22 eV below r²SCAN+rVV10's, and its conduction-band bottom 0.16 eV above r²SCAN+rVV10's, whose gap is 1.71 eV with the supercell's settings. These values leave out spin–orbit coupling, which narrows the ground state's gap by 0.26 eV. Unless it is said below, a deep level stays put while those edges move, so its depth changes by that edge's shift.", "The level (0/−2) takes more than one electron at once (negative U), and there the charge −1 lies 0.30 eV higher.", "At a charge of −2, it has 6 Cd at 2.86 to 3.06 Å and 4 Te at 3.48 Å. At a charge of 0, it has 3 Cd at 2.78 to 2.92 Å and 1 Te at 2.80 Å, and one Te atom has moved 1.4 Å away from it. At a charge of +1, with one unpaired electron and 44% of the atoms' spin on one Te, it has 1 Te at 2.74 Å and 3 Cd at 2.82 to 2.96 Å, and one Te atom has moved 1.4 Å away from it.", "At a charge of +2 it or the atoms near it can rearrange, but the best such structure that was found misses being stable by 0.11 eV where it comes nearest: it has 2 Te at 2.76 Å and 1 Cd at 2.80 Å, and one Cd atom has moved 1.6 Å away from it.", "These energies put the crystal 30 meV per atom above its competing phases of other formulas, which is within the functional's error, so it is taken as level with them, which narrows the chemical potentials' range or fixes them.", "At a charge of −2 the defect can capture a hole from the valence-band top, which frees 1.28 eV. The atoms then move, by 13.8 amu^½ Å in mass-weighted distance, and give 0.23 eV to phonons, so the emission peaks at 1.05 eV. Of that relaxation, 0.04 eV is the correction for the cell's size, mostly for the ions' polarisation beyond it. The motion and its forces are only those within the cell. By the forces that set off that motion, the phonons' mean energy is 19 meV, and so the Huang–Rhys factor is 12. That makes the band 0.16 eV wide at half its height in the cold, and 0.26 eV at 300 K. The two states' parabolas cross 1.2 eV up, which is the classical barrier to capture without light. Any error in HSE06's gap passes into these energies. This capture is at the level (−1/−2), 1.28 eV above the valence-band top and 0.82 eV below the conduction-band bottom. That isn't among the levels above, since the state at a charge of −1 misses being stable by 0.30 eV where it comes nearest. In that state, with one unpaired electron and 45% of the atoms' spin on one Te, it has 5 Cd at 2.76 to 3.22 Å and 1 Te at 3.20 Å, and one Te atom has moved 1.0 Å away from it. Stiff modes rule the phonons' mean energy, and far softer ones the atoms' motion, so that Huang–Rhys factor can't be trusted. In our tests in GaN, this method's emission peaks were 0.15 to 0.9 eV too low.", "With the Fermi level at the valence-band top, the formation energy is 3.42 eV at a charge of +4. By these runs that charge is never stable, and in a larger cell the defect may not keep it.", "At a charge of +3, where it isn't stable, the last carriers may be the band's own, which only so small a cell holds near the defect. The size correction reaches 1.9 eV, so the energy at a charge of +3 is less sure. Each charge's spin was chosen at a k-point that splits degenerate levels, and in PBEsol unless another came close there, so a higher one may be the true one. Only its likeliest places were calculated, so a lower one may have been missed. Only the nearest neighbours are listed, so longer bonds may be left out."], "on_the_method": {"known_error": "This sort of defect wasn't checked systematically, but donors' levels deeper than 0.1 eV were 0.4 eV from measured ones on average, and anion vacancies' 0.6 eV; formation energies were 0.5 eV off for Schottky and Frenkel pairs, nearly all in halides, and a like calculation of neutral oxygen vacancies was 0.8 eV off."}}, "run_times": {"this_property": ["Our DFT code, r²SCAN single point, 2 runs (8 atoms): 6 s (54 k-points) and 12 s (256 k-points) on 4 vCPUs (AMD EPYC).", "Our DFT code, r²SCAN single point with band energies, 2 runs (8 atoms, 54 k-points): 6 s (bands at 8 k-points) and 7 s (bands at 19 k-points) on 4 vCPUs (AMD EPYC).", "Our DFT code, HSE06 single point with band energies (8 atoms, 54 k-points, bands at 2 k-points): 37 s on 16 vCPUs (AMD EPYC).", "Our DFT code, r²SCAN single point with band energies (8 atoms, 5×5×5 k-mesh, bands at 4 k-points): 9 s on 4 vCPUs (AMD EPYC).", "Our DFT code, r²SCAN DFPT Γ-point phonons, permittivity and Born charges with their ground state (8 atoms, 54 k-points, 6×6×6 k-mesh for the density and further k-points of its own for the field's response): 1.8 min on 4 vCPUs (AMD EPYC).", "pydefect, finite-size charge corrections, 37 runs: 2 to 4 s each on 4 vCPUs (AMD EPYC), summing to 97 s.", "Its runs, timed or not, include those on the perfect crystal, and any on an element, but not those behind its hull of competing phases."]}}